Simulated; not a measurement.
{"formula": "Ag2Mg2TeO6", "space_group": "C2/m", "property": "Seebeck coefficient against doping and temperature", "of": {"carriers": "holes"}, "method": {"name": "Boltzmann equation at a constant relaxation time, on HSE06's bands with spin–orbit coupling, as our own script fitted them to its levels and r²SCAN's", "program": "The DFT code and BoltzTraP2 26.3.1", "known_error": "In our only tests with gaps over 1 eV in r²SCAN, on three oxides and TiCoSb, whose gaps reach 2.2 eV, it fell short of all 14 measured coefficients, typically by a third."}, "notes": ["BoltzTraP2 interpolated the bands from 237 k-points that symmetry leaves distinct, and misses further points near the edges by about 1 meV.", "Each mass is that of one parabolic band with as many holes and the same conductivity or Seebeck coefficient.", "The values without an axis are for grains of all orientations side by side. In so low a symmetry the axes are the conductivity's principal ones, which are found anew at each doping and temperature.", "While one sign of carrier conducts, the coefficient depends on how the relaxation time changes with energy, and not on its length. The second set of values has scattering in proportion to the density of states, which in doped crystals missed measurements by more, nearly always falling short, and sometimes had the wrong sign.", "The highest power factor is sought among the dopings of 10¹⁷ to 10²¹ per cm³ that give the coefficient the carriers' own sign, and leave the Fermi level within 0.5 eV of the gap.", "Doping only moves the Fermi level in the static crystal's bands, which is crude at 10²¹ per cm³. Phonon drag and polarons are left out, and whether the crystal can be so doped or so heated isn't calculated.", "The remaining notes are on the crystal's structure and ground state.", "r²SCAN puts Cu's and Ag's filled d levels too high, so such a compound's gap is typically 0.8 to 1.5 eV too narrow, and can close."], "values": {"net_doping_per_cm3": [1e+18, 1e+19, 1e+20, 1e+21], "seebeck_coefficient_microvolt_per_K": {"300 K": [588, 391, 200, 58], "600 K": [674, 475, 280, 107], "900 K": [722, 523, 326, 142]}, "seebeck_coefficient_with_scattering_by_density_of_states_microvolt_per_K": {"300 K": [543, 346, 161, 30], "600 K": [627, 429, 235, 72], "900 K": [677, 478, 282, 106]}, "seebeck_coefficient_by_axis_microvolt_per_K": {"best conducting": {"300 K": [580, 382, 191, 47], "600 K": [658, 460, 264, 91], "900 K": [702, 504, 307, 124]}, "second": {"300 K": [596, 398, 208, 66], "600 K": [685, 487, 292, 117], "900 K": [735, 536, 339, 153]}, "third": {"300 K": [612, 414, 223, 77], "600 K": [706, 508, 312, 128], "900 K": [753, 554, 356, 160]}}, "conductivity_over_relaxation_time_1e18_per_ohm_m_s": {"300 K": [0.017, 0.17, 1.7, 15], "600 K": [0.016, 0.16, 1.6, 14], "900 K": [0.015, 0.15, 1.4, 13]}, "conductivity_over_relaxation_time_by_axis_1e18_per_ohm_m_s": {"best conducting": {"300 K": [0.03, 0.29, 2.9, 21], "600 K": [0.025, 0.25, 2.4, 19], "900 K": [0.021, 0.21, 2.1, 17]}, "second": {"300 K": [0.017, 0.17, 1.7, 17], "600 K": [0.017, 0.17, 1.7, 16], "900 K": [0.016, 0.16, 1.6, 16]}, "third": {"300 K": [0.0048, 0.048, 0.5, 6.2], "600 K": [0.0056, 0.056, 0.57, 6.3], "900 K": [0.006, 0.06, 0.61, 6.2]}}, "fermi_level_below_the_valence_band_top_eV": {"300 K": [-0.11, -0.05, 0.02, 0.16], "600 K": [-0.28, -0.16, -0.04, 0.15], "900 K": [-0.47, -0.29, -0.11, 0.12]}, "conductivity_mass_in_electron_masses": {"300 K": [1.7, 1.7, 1.7, 1.9], "600 K": [1.8, 1.8, 1.8, 2.0], "900 K": [1.9, 1.9, 2.0, 2.1]}, "seebeck_mass_in_electron_masses": {"300 K": [2.1, 2.1, 2.1, 2.0], "600 K": [2.0, 2.0, 2.0, 1.9], "900 K": [2.0, 1.9, 1.9, 1.9]}, "highest_power_factor_over_relaxation_time_1e10_W_per_m_K2_s": {"300 K": 7.3, "600 K": 17, "900 K": 27}, "doping_at_that_power_factor_per_cm3": {"300 K": 2e+20, "600 K": 5e+20, "900 K": 7e+20}, "seebeck_coefficient_at_that_power_factor_microvolt_per_K": {"300 K": 146, "600 K": 153, "900 K": 164}, "gap_of_these_bands_eV": 2.61}, "structure": {"cell": {"a": 5.293, "b": 9.196, "c": 6.321, "beta": 99.27}, "sites": [["Ag", "4g", 0, 0.1628, 0], ["Mg", "4h", 0, 0.3368, 0.5], ["Te", "2c", 0, 0, 0.5], ["O", "4i", 0.3354, 0, 0.6591], ["O", "8j", 0.1211, 0.1581, 0.3338]], "relaxed_in": "r²SCAN", "starting_structure": "a calculated one from the Alexandria database"}, "ground_state": {"method": "r²SCAN", "program": "dft", "energy_above_hull_meV_per_atom": 17, "magnetic_order": "none"}, "notes_on_the_results": {"notes": ["The bands are r²SCAN's, corrected by a fit to HSE06's own levels at 42 k-points. Near the edges the fit misses a point that is left out of it by about 1 meV, on average.", "The bands have a gap of 2.61 eV, against a gap of 1.61 eV in r²SCAN with spin–orbit coupling.", "Within 0.3 eV of their top, the valence bands have maxima at the zone-boundary point k = (0, 0, 0.5) (one valley). Here k is in the reciprocal axes of the conventional cell. Valleys with a barrier of under 15 meV between them count as one."]}, "run_times": {"this_property": ["r²SCAN+SOC single point with band energies, 6 runs (11 atoms, 75 k-points): from 9 s (bands at 7 k-points) to 16 s (bands at 76 k-points) on 16 vCPUs (AMD EPYC), summing to 78 s.", "Gaussian-process model of a hybrid's correction to the bands, 3 runs: 1 s each on 4 vCPUs, summing to 3 s.", "HSE06+SOC single point with band energies, 2 runs (11 atoms, 30 k-points, light settings): 70 s (bands at 12 k-points) and 71 s (bands at 18 k-points) on 16 vCPUs (AMD EPYC).", "BoltzTraP2, band interpolation and Boltzmann transport (11 atoms, 3 bands, 237 irreducible k-points): 5 s on 4 vCPUs (Intel Xeon).", "BoltzTraP2, band interpolation and search for valleys (11 atoms, 3 bands, 237 irreducible k-points): 4 s on 4 vCPUs (AMD EPYC).", "Together these used 59 vCPU-minutes."]}}